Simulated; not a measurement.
{"formula": "BiSiTe3", "space_group": "P-31m", "property": "self-trapping of a carrier as a small polaron", "of": {"carrier": "hole"}, "method": {"name": "r²SCAN+rVV10 supercell at one k-point, searched from several distortions in PBEsol, with the carrier's self-interaction avoided by taking its energy from an orbital of the distorted, neutral cell and its forces from a run with a twentieth of it", "program": "VASP 6.6.1, with our DFT code for the permittivities", "known_error": "In 34 cases in oxides and halides, of which only three were free holes, it agreed with measurement on whether a carrier traps itself."}, "notes": ["A starting distortion around a single atom was calculated for Te and Bi, and for no other element.", "The values leave out spin–orbit coupling.", "The remaining notes are on the crystal's structure and ground state.", "The ground state's two gaps alone don't show whether spin–orbit coupling has inverted the bands.", "Without spin–orbit coupling, the gap in r²SCAN+rVV10 of a compound of Pb, Bi or Po can be far wider than the real one, as it is in PbTe and Bi₂Te₃.", "With spin–orbit coupling a gap in r²SCAN+rVV10 is usually too narrow, unless the bands are inverted, so it needn't be nearer the real one than the gap without."], "structure": {"cell": {"a": 7.294, "c": 7.306}, "sites": [["Bi", "2c", "1/3", "2/3", 0], ["Si", "2e", 0, 0, 0.1584], ["Te", "6k", 0.3265, 0, 0.2725]], "relaxed_in": "r²SCAN+rVV10", "starting_structure": "a calculated one, made by putting other elements into a structure from the Materials Project or the Crystallography Open Database and relaxing it with the learned potential PET-OMat"}, "values": {"trapping_energy_eV": 0.0}, "ground_state": {"method": "r²SCAN+rVV10", "program": "our DFT code", "energy_above_hull_meV_per_atom": 0, "magnetic_order": "none"}, "notes_on_the_results": {"notes": ["The supercell has 50 atoms, and its images lie 10.3 Å apart. In that cell, at one mean-value k-point, away from Γ, VASP relaxed five starting distortions with PBEsol, in which none bound the hole, and then the likeliest of them with r²SCAN+rVV10. In r²SCAN+rVV10, at that k-point, the undistorted cell's highest filled orbital is 86% on Te and 12% on Bi, counting only what lies within spheres about the atoms.", "No self-trapped hole was found. From the likeliest starting structure it spread too far to count as localised in both functionals, even when the forces that it exerts on the atoms were artificially increased. So the trapping energy is given as 0. A large polaron, wider than the cell, isn't ruled out."]}, "run_times": {"this_property": ["Our DFT code, r²SCAN single point, 2 runs (10 atoms): 8 s (4×4×4 k-mesh) and 16 s (5×5×5 k-mesh) on 4 vCPUs (Intel Xeon).", "Our DFT code, r²SCAN single point with band energies, 2 runs (10 atoms, 4×4×4 k-mesh): 8 s (bands at 10 k-points) and 12 s (bands at 34 k-points) on 4 vCPUs (AMD EPYC).", "Our DFT code, r²SCAN DFPT Γ-point phonons, permittivity and Born charges with their ground state (10 atoms, 81 k-points, 375-point k-mesh for the density and further k-points of its own for the field's response): 5.4 min on 4 vCPUs (AMD EPYC)."]}}